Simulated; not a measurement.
{"formula": "Tl6MoO12", "space_group": "R-3", "property": "refractive index and optical absorption", "method": {"name": "r²SCAN by independent particles, moved to HSE06's gap, without excitons, local fields, phonons or spin–orbit coupling", "program": "dft", "known_error": "In our tests on 54 crystals with direct gaps over 1.2 eV, it missed the refractive index measured below the gap by 3% on average, while Abbe numbers were about a quarter too high, and absorption near the edge was often only half the measured."}, "notes": ["The onsets share the error of HSE06's gap. In our tests on 150 semiconductors to which it gave 1 to 4 eV, HSE06 missed the measured gap by 0.3 eV on average, and was up to about 1 eV too narrow in ionic ones."], "caution": "Some of these results are doubtful; see the notes after them.", "values": {"refractive_index_at_long_wavelengths": 2.56, "electronic_permittivity": 6.55, "refractive_index_at_589_nm": 2.88, "refractive_index_at_589_nm_by_polarisation": {"across c": 2.91, "along c": 2.82}, "birefringence_at_long_wavelengths": 0.113, "birefringence_at_589_nm": 0.089, "abbe_number": null, "onset_of_direct_absorption_at_1_per_μm_eV": 1.92, "onset_above_band_gap_eV": 0.46, "onset_of_direct_absorption_at_10_per_μm_eV": 2.95, "direct_absorption_at_589_nm_per_μm": 1.3, "efficiency_of_an_ideal_solar_cell_0.5_μm_thick_by_direct_absorption_percent": 18.7}, "structure": {"cell": {"a": 9.762, "c": 9.397}, "sites": [["Tl", "18f", 0.0421, 0.2561, 0.652], ["Mo", "3a", 0, 0, 0], ["O", "18f", 0.0201, 0.2225, 0.397], ["O", "18f", 0.0251, 0.175, 0.8862]], "relaxed_in": "r²SCAN", "starting_structure": "a calculated one from the Alexandria database"}, "ground_state": {"method": "r²SCAN", "program": "dft", "energy_above_hull_meV_per_atom": 11, "magnetic_order": "none"}, "notes_on_the_results": {"notes": ["Every transition is moved up by 0.79 eV, which makes the least direct gap 1.46 eV, as in HSE06. That is also its band gap, to within 0.02 eV.", "The transition across r²SCAN's least direct gap, at Γ, is forbidden or nearly so: its Kane energy 2|p|²/m is under 0.01 eV. The first transition at that point whose mean Kane energy is 1 eV or more lies 0.70 eV higher.", "Direct absorption that is under 1 per μm, but can still matter in a thick piece, begins at the least direct gap of 1.46 eV.", "Some polarisation reaches 1 per μm at 1.87 eV, and at 2.10 eV all of them do, a spread of 0.24 eV. By axis, it is first reached at 1.87 eV across c and 2.10 eV along c.", "Up to 8 eV, the mean ε₂, smoothed by 0.1 eV, has a peak of 10 at 3.9 eV.", "Light of 589 nm lies above the direct gap, so the index there is the real part of a complex one, which we haven't tested and which can change fast with the wavelength. The mean index rises by 0.1811 from 656 to 486 nm, for an Abbe number of 10.4, which doesn't count, since the crystal absorbs at or near those wavelengths.", "Sunlight (AM1.5G) offers 30.7 mA/cm² above the band gap of 1.45 eV, of which a film 500 nm thick on a mirror, with no reflection at its front, absorbs 17.8. With only the radiative loss of a perfect absorber with that gap, a film's efficiency would be 18.7%. That is as uncertain as the absorption near the edge.", "The shift exceeds the gap that it corrects, so the strength of the absorption near the edge is uncertain. If p, d or f levels of Tl form a band edge, spin–orbit coupling mixes them, which can brighten a weak or forbidden transition, though not one that parity forbids, and can shrink the spread between polarisations.", "The remaining notes are on the crystal's structure and ground state.", "At its size, the gap in r²SCAN is typically 20 to 40% too narrow, by our tests, and can be under half the real one."]}, "run_times": {"this_property": ["HSE06 single point with band energies (19 atoms, 81 k-points, bands at 5 k-points): 48 s on 16 vCPUs (Intel Xeon).", "r²SCAN single point with independent-particle optics (19 atoms, 162 k-points, 144 bands, k·p interpolation between the k-points): 96 s on 4 vCPUs (Intel Xeon).", "r²SCAN single point with independent-particle optics (19 atoms, 162 k-points, 1 k-point for the optics, 30 empty bands): 11 s on 16 vCPUs (Intel Xeon).", "Together these used 22 vCPU-minutes."]}}